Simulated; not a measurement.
{"formula": "NaHg2O2I", "space_group": "P6_222", "property": "piezoelectric response", "method": {"name": "r²SCAN, from the Berry phases and stresses of strained cells, the Born charges and the vibrations at Γ, at 0 K", "program": "dft", "known_error": "In our tests of r²SCAN on three crystals like wurtzite, d₃₃ was 2 to 20% from the measured one, and a soft crystal's coefficients, or those whose electrons' and atoms' parts largely cancel, can be much further off."}, "notes": ["The coefficients are the independent ones of one domain, in Voigt's notation, with x along a and y in the plane of a and b. e is for a held strain, and d for a free crystal. Both change sign in the inverted crystal.", "The values leave out spin–orbit coupling.", "The remaining notes are on the crystal's structure and ground state.", "The gap in r²SCAN is typically 20 to 30% too narrow, by our tests.", "With spin–orbit coupling a gap in r²SCAN is usually too narrow, so it needn't be nearer the real one than the gap without."], "caution": "Some of these results are doubtful; see the notes after them.", "structure": {"cell": {"a": 6.692, "c": 10.117}, "sites": [["Na", "3a", 0, 0, 0], ["Hg", "6f", 0.5, 0, 0.167], ["O", "6j", 0.1497, 0.2994, 0.5], ["I", "3d", 0.5, 0, 0.5]], "relaxed_in": "r²SCAN", "starting_structure": "a measured one from the Crystallography Open Database"}, "values": {"largest_longitudinal_e_C_per_m2": 0.0, "largest_longitudinal_d_pC_per_N": 0.0, "largest_shear_d_pC_per_N": null, "size_of_hydrostatic_d_pC_per_N": 0.0, "largest_longitudinal_g_mV_m_per_N": 0.0, "largest_thickness_coupling_k2_percent": 0.0, "largest_shear_thickness_coupling_k2_percent": 0.2, "largest_clamped_film_e31f_C_per_m2": 0.08, "largest_harvesting_figure_GPa": 0.06, "e_C_per_m2": {"e14": -0.08}, "d_pC_per_N": null, "elastic_constants_GPa": {"C11": 88.8, "C12": 49.6, "C13": 13.9, "C33": 46.7, "C44": 4.7}}, "ground_state": {"method": "r²SCAN", "program": "dft", "energy_above_hull_meV_per_atom": 0, "magnetic_order": "none"}, "notes_on_the_results": {"notes": ["Strain coefficient, for a free crystal, as calculated but too unsure to count: d₁₄ = −16.1 pC/N.", "Its symmetry allows a shear response alone, and no longitudinal one. Of e₁₄, −0.01 comes from the electrons with the atoms held, and −0.07 from the atoms' shifts, to which the vibration at 119 cm⁻¹ (76% Na and 16% Hg, by kinetic energy) gives −0.05.", "A plate's most nearly longitudinal thickness vibration has a coupling k² of under 0.1%, however the plate is cut. A shear thickness vibration's k² is up to 0.2%, with the normal along any direction 34° from c. Its motion is along (x, y, z) = (0.00, 1.00, 0.00) if the normal lies between x and z, with an e of 0.04 C/m² in size and a stiffness at zero field of 9.3 GPa. The static permittivity along that normal is 9.0.", "In a film that its substrate holds in the plane, the transverse coefficient e₃₁,f, which is the charge on its faces for a stretch in the plane, is up to 0.08 C/m² in size, with the film's normal along any direction normal to c. With that normal, e₃₁,f is −0.08 C/m² for a stretch along (x, y, z) = (0.00, 0.71, 0.71) if the normal lies along x, against +0.08 for one across that. Of the −0.08, −0.01 comes from the electrons with the atoms held, and −0.07 from the atoms' shifts, to which the vibration at 119 cm⁻¹ (76% Na and 16% Hg, by kinetic energy) gives −0.05. The harvesting figure e₃₁,f²/ε is up to 0.06 GPa, with the normal along any direction normal to c, where the film's relative permittivity is 10.1.", "The strain coefficients d are too unsure to count one by one, since together they would change by more than a quarter with C₁₁, C₂₂, … C₆₆ each 1 GPa stiffer and the vibrations stiffer by their likely error. Most of that change comes from the elastic constants. So stiffened, the largest shear coefficient would be 11.5 pC/N. The crystal isn't polar, so an equal pressure on all sides gives no polarisation.", "No total e here reaches 0.1 C/m², and two programs' values can differ by 0.02 C/m², so e and the figures that follow from it are rough.", "Those oversensitive figures came out as follows: the largest shear coefficient 16.1 pC/N.", "The lowest vibration at Γ, at 19 cm⁻¹, is too near zero to tell whether the crystal would distort."]}, "run_times": {"this_property": ["r²SCAN DFPT Γ-point phonons, permittivity and Born charges with their ground state (18 atoms, 48 k-points, further k-points of its own for the field's response): 78 s on 16 vCPUs (AMD EPYC).", "r²SCAN single point with Berry-phase polarisation, 5 runs (18 atoms, 48 k-points): 14 to 27 s each on 4 vCPUs (AMD EPYC), summing to 97 s.", "Together these used 27 vCPU-minutes."]}}